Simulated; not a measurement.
{"formula": "MnPd5Ge", "space_group": "P4/mmm", "property": "relaxed structure and formation energy", "method": {"name": "r²SCAN", "program": "dft", "known_error": "On magnetic metals in our tests, it missed measured formation enthalpies by 0.08 eV per atom and volumes by 2% on average. Its competing phases and elements may have used any of our builds. Put on one zero, their energies agreed within 0.13 meV per atom in nine of ten, but about one magnetic run in fifty ended in another state."}, "notes": ["A learned potential took the relaxation's first steps, and DFT finished it. No distortion of lower symmetry was looked for, except any that an order of spins or orbitals brings, so the crystal may be unstable against one.", "The hull is built from a list of measured and predicted phases of these elements, in the same method. Most of those were relaxed by a learned potential and then loosely by DFT, which in a few left the potential's cell as it was.", "In our tests the cohesive energies of 22 transition metals missed by 0.4 eV per atom on average, and a compound carries its elements' errors in proportion.", "The states at the Fermi level are averaged over about 0.1 eV.", "A label such as Pd1 counts that element's sites, in the structure's order.", "Our list of phases has no other structure of this formula, so none was compared.", "r²SCAN can give a metal moments that are too large, or that the real one lacks, and can choose the wrong order."], "values": {"formation_energy_eV_per_atom": -0.443, "energy_above_hull_meV_per_atom": 3, "cohesive_energy_eV_per_atom": 4.39, "band_gap_eV": 0.0, "states_at_fermi_level_per_eV_per_atom": 0.28, "unenhanced_sommerfeld_coefficient_mJ_per_K2_per_mol_of_atoms": 0.67, "density_g_per_cm3": 10.1, "volume_Å3_per_atom": 15.5, "magnetic_order": "antiferromagnetic", "kind_of_order_is_decided_in_this_method": true, "net_moment_μB_per_formula_unit": 0.0, "dimensions_of_bonding": 3, "is_polar": false, "nearest_neighbours_Å": {"Pd–Ge": 2.49, "Mn–Pd": 2.78, "Pd–Pd": 2.78}, "neighbours": {"Mn": "12 Pd (8 at 2.78 and 4 at 2.81 Å) [cuboctahedron]", "Pd1": "8 Pd at 2.78 Å and 4 Mn at 2.81 Å [cuboctahedron]", "Pd2": "2 Ge at 2.49 Å (106° apart), 2 Mn at 2.78 Å and 7 Pd (2 at 2.78, 4 at 2.81 and 1 at 2.99 Å)", "Ge": "8 Pd at 2.49 Å [cube]"}, "shortest_distances_of_other_pairs_Å": {"Mn–Mn": 3.97, "Ge–Ge": 3.97}, "lowest_mixture_of_other_formulas": [{"formula": "Pd3Ge", "space_group": "Pnma", "share_of_atoms": 0.571, "formation_energy_eV_per_atom": -0.439, "structure_is_by_analogy": true}, {"formula": "MnPd2", "space_group": "Pnma", "share_of_atoms": 0.429, "formation_energy_eV_per_atom": -0.454, "structure_is_from": "the Materials Project"}], "energy_above_that_mixture_meV_per_atom": 3}, "structure": {"cell": {"a": 3.972, "c": 6.875}, "sites": [["Mn", "1a", 0, 0, 0], ["Pd", "1c", 0.5, 0.5, 0], ["Pd", "4i", 0, 0.5, 0.2826], ["Ge", "1d", 0.5, 0.5, 0.5]], "relaxed_in": "r²SCAN", "before_relaxation": {"source": "a calculated one from the Alexandria database", "space_group": "P4/mmm", "cell": {"a": 3.996, "c": 6.943}, "sites": [["Mn", "1a", 0, 0, 0], ["Pd", "1c", 0.5, 0.5, 0], ["Pd", "4i", 0, 0.5, 0.2815], ["Ge", "1d", 0.5, 0.5, 0.5]]}}, "notes_on_the_results": {"notes": ["The formation energy is relative to antiferromagnetic δ-Mn (lower in r²SCAN than its usual form), fcc Pd (ferromagnetic in r²SCAN, unlike the real metal; the moments lower that metal by about 10 meV per Pd atom) and diamond Ge.", "The relaxed crystal is itself among the listed phases, one from Alexandria.", "Its electrons could fill whole bands, but these overlap the next by at least 1.07 eV."]}, "run_times": {"relaxation_and_ground_state": ["The learned potential PET-OMat, first guess at the structure, which DFT may not use (7 atoms): 13 s on 4 vCPUs (AMD EPYC).", "r²SCAN single point, 15 runs (spin-polarised): from 5 s (7 atoms, 96 k-points) to 3.5 min (28 atoms, 200 k-points) on 4 vCPUs, summing to 10 min.", "r²SCAN single point (14 atoms, 250 k-points, spin-polarised, light settings): 9 s on 16 vCPUs (AMD EPYC).", "r²SCAN relaxation, 4 runs (spin-polarised): from 20 s (7 atoms, 384 k-points, 7 steps) to 57 s (7 atoms, 800 k-points, 4 steps) on 4 vCPUs, summing to 2.6 min.", "r²SCAN relaxation (28 atoms, 200 k-points, spin-polarised, 6 steps): 5 s on one H100 GPU.", "r²SCAN single point with band energies (28 atoms, 200 k-points, bands at 77 k-points, spin-polarised): 2.7 min on 16 vCPUs (Intel Xeon).", "Together these used 98 vCPU-minutes and 5 s of an H100."]}}